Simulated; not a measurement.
{"material": "amorphous B₄₇N₂₉Si₂₄ at 2.443 g/cm³", "nominal_atomic_percent": {"B": 47.0, "N": 29.0, "Si": 24.0}, "how_its_cells_were_made": "Learned potentials (NEPs) cooled 6 melts of about 100 atoms (starting temperature 3300 to 3900 K) at 7.3 to 140 K/ps, at the stated density. Of several coolings of each, the amorphous one of lowest energy was annealed by the learned potential PET-MAD. The amorphous ones were 5 from NEP89. VASP, in r²SCAN+rVV10 without spin, then relaxed each glass's atoms at 0 K. Springs hindered gas molecules from forming while it was hot. The density is an input. So fast a quench leaves far more dangling bonds than a real film has, and the composition may really crystallise or unmix.", "remarks": ["Some of these results are doubtful; see the notes after them."], "cell": "Number 3 of 5. One cell's values scatter about the glass's.", "atoms_in_the_cell": {"B": 47, "N": 29, "Si": 24}, "structure": {"method": "A learned potential's quench, last relaxed in r²SCAN+rVV10 by our DFT code.", "cubic_cell_side_angstrom": 10.259, "positions_angstrom": {"B": [[6.27, 1.75, 8.1], [8.4, 6.65, 6.37], [4.85, 5.24, 1.79], [7.88, 0.59, 0.6], [0.65, 8.87, 8.96], [7.18, 8.23, 3.75], [9.36, 2.7, 1.0], [5.71, 6.1, 8.83], [6.28, 1.79, 3.06], [6.68, 2.55, 4.4], [10.25, 4.57, 7.01], [5.01, 9.36, 4.35], [7.55, 2.94, 5.89], [6.28, 4.67, 8.3], [6.8, 0.32, 7.25], [4.13, 0.27, 5.27], [4.58, 4.87, 9.13], [5.26, 4.94, 5.23], [3.11, 8.84, 2.54], [5.12, 7.52, 2.58], [6.41, 0.88, 1.58], [7.2, 9.94, 5.64], [2.96, 9.36, 5.84], [9.36, 8.89, 4.95], [9.69, 7.72, 6.6], [3.17, 6.89, 1.06], [1.31, 2.32, 1.98], [10.15, 6.21, 7.29], [9.08, 6.42, 4.0], [5.87, 3.4, 5.63], [9.49, 5.14, 8.45], [0.42, 2.64, 4.23], [10.21, 3.62, 8.51], [8.97, 4.32, 2.79], [2.65, 7.78, 6.15], [5.89, 7.77, 8.6], [3.45, 3.22, 1.08], [7.77, 1.89, 7.29], [2.87, 0.7, 1.43], [9.44, 8.83, 7.98], [3.89, 3.39, 9.64], [0.01, 0.1, 8.08], [8.61, 8.36, 0.65], [9.78, 8.58, 2.97], [0.69, 4.85, 4.23], [6.56, 3.28, 7.31], [0.24, 7.54, 8.12]], "N": [[6.54, 7.44, 2.75], [8.67, 5.68, 2.78], [4.01, 5.16, 4.49], [8.12, 6.94, 0.43], [3.84, 4.2, 2.05], [8.64, 10.06, 5.41], [8.68, 8.02, 3.87], [8.86, 1.59, 0.19], [0.71, 1.67, 3.19], [0.3, 2.05, 5.64], [2.47, 0.24, 5.29], [8.46, 3.41, 1.79], [2.57, 10.13, 2.67], [6.45, 9.14, 4.62], [8.32, 5.86, 5.19], [1.81, 0.28, 0.39], [9.83, 8.64, 1.57], [2.73, 2.19, 1.78], [4.42, 6.61, 1.72], [0.43, 6.24, 4.21], [6.23, 4.91, 1.69], [5.53, 6.29, 5.74], [1.73, 3.8, 4.56], [7.95, 9.47, 0.04], [4.33, 8.47, 3.33], [0.56, 3.11, 1.03], [0.44, 9.05, 4.08], [2.45, 8.05, 1.5], [9.8, 3.9, 3.95]], "Si": [[1.12, 8.97, 0.67], [3.36, 3.75, 3.72], [4.72, 2.03, 4.53], [3.07, 2.27, 8.03], [2.44, 7.74, 8.2], [4.74, 0.15, 0.71], [4.42, 9.11, 8.92], [1.34, 3.92, 9.91], [8.89, 4.27, 5.56], [1.61, 0.7, 9.0], [2.81, 5.84, 9.6], [1.38, 3.22, 6.41], [1.49, 0.27, 3.86], [4.64, 0.58, 7.26], [6.73, 3.21, 1.67], [7.47, 9.08, 8.57], [3.95, 6.68, 5.26], [9.46, 0.97, 6.4], [9.32, 1.81, 8.78], [7.38, 6.22, 1.83], [6.5, 6.79, 7.04], [7.8, 6.1, 9.19], [5.61, 2.15, 10.0], [0.94, 7.55, 5.22]]}}, "density": {"method": "It's an input.", "g_per_cm3": 2.44}, "pressure": {"method": "The static pressure at that density, in r²SCAN+rVV10 by our DFT code.", "known_error": "It was within 1.5 GPa of VASP's in 19 films. It depends on the quench, and isn't a prediction of a deposited film's stress.", "gpa": -2.1}, "thermal_conductivity": {"method": "Calculated by the harmonic theory of Allen and Feldman, in r²SCAN+rVV10 without spin, by our plane-wave PAW DFT code. That relaxed the cell's atoms again at its volume, to 0.003 eV/Å, and found its force constants by perturbation theory, at 500 eV and the k-point (¼, ¼, ¼). They were interpolated to 4×4×4 wavevectors, with the long-ranged forces of the Born charges. A mode's diffusivity sums its couplings to the others by the heat flux, and we gave that sum's delta function a Gaussian's standard deviation of 1.9 meV, which is four spacings of the lower half of the modes. The modes have Bose–Einstein statistics, and the structure is frozen at every temperature. Anharmonicity, the long free paths of sound waves, any electrons' heat and a film's interfaces are left out.", "known_error": "It failed its check, and can read far too low. For 17 films of silicon nitride, silicon and carbon at room temperature, it gave a median 0.7 of the measured value, and 0.4 to 1.0 for eight in ten. It told them apart no better than one constant does. Hydrogenated silicon came out at a third of the measured value, and a bulk diamond-like carbon at under a tenth. Three carbon films read 0.8 to 1.5 at room temperature, and 0.4 to 0.9 at 100 K.", "cautions": ["Some of these results are doubtful; see the notes after them."], "at_300_k_w_per_m_k": 1.1, "along_x_y_and_z_at_300_k_w_per_m_k": [1.12, 1.21, 0.985], "by_temperature_w_per_m_k": {"100 K": 0.441, "150 K": 0.692, "200 K": 0.876, "250 K": 1.01, "300 K": 1.1, "400 K": 1.23, "500 K": 1.3, "600 K": 1.34}, "notes_on_the_results": {"cautions": ["In this cell, halving or doubling the Gaussian changes the value at 100 K by 13%."]}}, "dielectric_response": {"method": "Perturbation theory in r²SCAN+rVV10 by our DFT code, on a shifted 2×2×2 mesh, with the ions' part from the harmonic modes at Γ. One soft mode can dominate that part in a cell.", "known_error": "These weren't checked against measurements, and defect levels in a quenched cell's gap can inflate them. In 16 cells the electronic constant was a median 7% above that of a method in VASP, and the static one 11%.", "electronic_dielectric_constant": 12.0, "static_dielectric_constant": 17.4, "mean_born_charges_e": {"B": 0.57, "N": -2.64, "Si": 2.07}}, "notes_on_the_results": {"remarks": ["1 of the 6 melts ended with crystallites or stacked layers, and is left out."]}, "run_times": ["r²SCAN+rVV10 relaxation, perturbation theory with a field and Allen–Feldman sums in our DFT code (100 atoms): 565 s on 16 vCPUs (AMD EPYC)."]}